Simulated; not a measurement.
{"material": "AlN with Ca on 16.7% of the cation sites and Zr on 16.7% of the cation sites, as a (0001) film at 0% biaxial strain", "wanted": "its permittivity, stiffness and piezoelectric constants", "series": ["AlN with 8 X on cation sites and 8 Zr on cation sites, in a cell of 48 formula units, as a film at 0% strain: the element X changes", "AlN with 8 Ca on cation sites and 8 X on cation sites, in a cell of 48 formula units, as a film at 0% strain: the element X changes", "AlN with n Ca on cation sites and n Zr on cation sites, in a cell of 48 formula units, as a film at 0% strain: the number n changes", "AlN with 8 Ca on cation sites and 8 Zr on cation sites, in a cell of 48 formula units, as a film: the strain changes"], "method": "Plane-wave PAW DFT in our DFT code, at 0 K, in a neutral periodic cell of 48 formula units, Al32Ca8Zr8N48, with a smooth cutoff centred at 570 eV (510 in HSE06). Structures were searched with the learned potential PET-MAD, and relaxed on the forces of r²SCAN+rVV10. The cations are in one fixed quasi-random arrangement. The film is a bulk cell with no surfaces, whose plane is held at this strain from the same composition's stress-free wurtzite phase (positive is tensile). Its height is free. Values in r²SCAN, PBEsol and LDA are each relaxed again in that functional, on its own lattice. Gaps are between the last filled and the first empty level on four k-points that include Γ, after a search for lower electronic states, and HSE06's are on the r²SCAN+rVV10 structures. Optical permittivities and Born charges are by perturbation theory, on k-points that our DFT code refines. The ions' harmonic response, the stiffness and the Berry phases are by finite differences on the k-point (¼, ¼, ¼).", "definitions": "Permittivities are relative and at fixed strain, stiffnesses are at fixed field, and piezoelectric constants are the proper ones. All are those of one domain, with no part from moving walls, hopping defects or a change of phase. Axis 3 is c, from a cation to the anion that it bonds along c, and the tensors are averaged about it. d33f = e33/C33 and e31f = e31 − e33·C13/C33 are a clamped film's, kt² = e33²/(e33² + ε₀·ε33·C33), and the sound speed is the longitudinal one at open circuit. Stiffnesses are the slopes of the stress in the strained state, and C13 is that of σ3. The effective polar frequency is that at which one vibration with all the Born charges' strength would give the ions' part of the permittivity. The shifts are means along axis 3, for a field or a strain along it, and linearity is tested only there. Coordinations are Hoppe's effective ones.", "known_errors": ["Mean errors of r²SCAN+rVV10 against measurements at room temperature, with marks that were set beforehand: undoped wurtzites' stiffness, 5% on 15 values (mark 10%); undoped wurtzites' piezoelectric constants, 17% on 6 values (mark 20%); undoped wurtzites' static permittivity, 8% on 5 values (mark 15%); AlScN's stiffness, 5% on 14 values (mark 10%) and 8% on 6 changes with doping (mark 50%); AlScN's piezoelectric constants e, 10% on 11 values (mark 20%) and 22% on 2 changes with doping (mark 50%); AlScN's piezoelectric constants d, 13% on 7 values (mark 30%); d33 in wurtzite alloys other than AlScN, 57% on 4 values (mark 30%), which misses; their gain in d33, 37% on 6 changes with doping (mark 50%); AlN alloys' coupling, 36% on 7 values (mark 30%) and 65% on 2 changes with doping (mark 50%), which misses; AlN alloys' sound speed, 6% on 5 values (mark 7%) and 20% on 3 changes with doping (mark 50%); AlN alloys' static permittivity, 19% on 8 values (mark 20%); wurtzites' optical permittivity, 12% on 11 values (mark 10%) and 37% on 5 changes with doping (mark 50%), which misses.", "For AlN and its alloys alone, the sizes were off by these amounts: static permittivity −35 to +15% (9 values); constants e −13 to +24% (14 values); constants d −22 to +28% (9 values); coupling −4 to +94% (7 values); stiffness −16 to +14% (19 values); optical permittivity −6 to −3% (3 values).", "Most alloys' measured values are films' or resonators', and laboratories differ by up to about half, so that error may not all be the method's. Strained films, GaN's piezoelectric constants and hosts other than AlN, GaN and ZnO weren't checked against measurements.", "Against denser k-meshes, in three alloys, the semilocal permittivities, stiffnesses and e33 moved by 0.2% at most, and the shears' e by under 2%.", "In 8 polar cells VASP, along our DFT code's patterns of shifts, differed on average by 12.6% in the ions' part of ε33, 1.2% in e33 and 0.3% in C33.", "In 12 nitride alloys, the standard deviation between two or three quasi-random arrangements was 0 to 8% in e33, 1 to 12% in d33f and 0 to 5% in ε33."], "phases": {"wurtzite": {"static_permittivity_33": {"r²SCAN+rVV10": 13.37, "r²SCAN": 13.72, "PBEsol": 14.15, "LDA": 13.76}, "static_permittivity_11": {"r²SCAN+rVV10": 10.23, "r²SCAN": 10.25, "PBEsol": 10.85, "LDA": 10.67}, "optical_permittivity_33": {"r²SCAN+rVV10": 5.26, "r²SCAN": 5.23, "PBEsol": 5.81, "LDA": 5.75}, "optical_permittivity_11": {"r²SCAN+rVV10": 5.11, "r²SCAN": 5.08, "PBEsol": 5.6, "LDA": 5.56}, "e33_C_per_m2": {"r²SCAN+rVV10": 1.8, "r²SCAN": 1.67, "PBEsol": 1.93, "LDA": 2.08}, "e31_C_per_m2": {"r²SCAN+rVV10": -0.75, "r²SCAN": -0.75, "PBEsol": -0.75, "LDA": -0.78}, "e15_C_per_m2": {"r²SCAN+rVV10": -0.33, "r²SCAN": -0.31, "PBEsol": -0.34, "LDA": -0.36}, "d33f_pm_per_V": {"r²SCAN+rVV10": 8.17, "r²SCAN": 7.58, "PBEsol": 9.6, "LDA": 10.07}, "e31f_C_per_m2": {"r²SCAN+rVV10": -1.7, "r²SCAN": -1.6, "PBEsol": -1.85, "LDA": -2.02}, "thickness_coupling_kt2_percent": {"r²SCAN+rVV10": 11.0, "r²SCAN": 9.4, "PBEsol": 12.9, "LDA": 14.7}, "C33_GPa": {"r²SCAN+rVV10": 220, "r²SCAN": 220, "PBEsol": 201, "LDA": 207}, "C11_GPa": {"r²SCAN+rVV10": 267, "r²SCAN": 266, "PBEsol": 253, "LDA": 266}, "C12_GPa": {"r²SCAN+rVV10": 132, "r²SCAN": 129, "PBEsol": 129, "LDA": 138}, "C13_GPa": {"r²SCAN+rVV10": 116, "r²SCAN": 113, "PBEsol": 114, "LDA": 123}, "C44_GPa": {"r²SCAN+rVV10": 80, "r²SCAN": 80, "PBEsol": 75, "LDA": 78}, "sound_speed_along_c_km_per_s": {"r²SCAN+rVV10": 8.2, "r²SCAN": 8.15, "PBEsol": 7.92, "LDA": 8.02}, "gap_eV": {"r²SCAN+rVV10": 1.91, "r²SCAN": 1.93, "PBEsol": 1.58, "LDA": 1.53, "HSE06": 2.67}, "lattice_constants_A": {"r²SCAN+rVV10": [3.306, 5.147], "r²SCAN": [3.31, 5.161], "PBEsol": [3.31, 5.136], "LDA": [3.285, 5.085]}, "what_explains_them_in_r²SCAN+rVV10": {"c_over_a": 1.557, "mean_u": 0.3902, "least_and_most_buckling_of_a_column_A": [0.2, 0.75], "volume_per_cation_site_A3": 24.35, "density_g_per_cm3": 3.674, "by_element": {"Al": {"coordination": 3.9, "bond_A": 1.911, "bader_charge_e": 2.48, "born_charge_11_33_e": [2.64, 2.74], "shift_against_N_pm_per_MV_per_cm": 0.31, "shift_against_N_pm_per_percent_of_strain": 0.75}, "Ca": {"coordination": 4.0, "bond_A": 2.281, "bader_charge_e": 1.43, "born_charge_11_33_e": [2.18, 2.25], "shift_against_N_pm_per_MV_per_cm": 0.49, "shift_against_N_pm_per_percent_of_strain": 2.33}, "Zr": {"coordination": 4.0, "bond_A": 2.067, "bader_charge_e": 2.27, "born_charge_11_33_e": [3.78, 4.03], "shift_against_N_pm_per_MV_per_cm": 0.48, "shift_against_N_pm_per_percent_of_strain": 1.97}, "N": {"coordination": 3.5, "bond_A": 1.948, "bader_charge_e": -2.27, "born_charge_11_33_e": [-2.75, -2.87]}}, "mean_stress_in_the_plane_GPa": 0.0, "effective_polar_frequency_11_33_per_cm": [555, 459], "ions'_part_of_the_permittivity_33": {"linear": 8.11, "between fields of ±1 MV/cm": 8.13}, "with_the_ions_clamped": {"e33_C_per_m2": -0.53, "C33_GPa": 365}, "ions'_part_of_e33_C_per_m2": {"linear": 2.33, "between strains of ±0.5%": 2.32}}}}, "changes": {"from": "AlN with Ca on 16.7% of the cation sites and Zr on 16.7% of the cation sites, stress-free", "the wurtzite phase's static permittivity along c": {"r²SCAN+rVV10": 0.0, "r²SCAN": 0.0, "PBEsol": 0.0, "LDA": 0.0, "methods_agree_on_the_sign": "too close to tell"}, "the wurtzite phase's e33, in C/m²": {"r²SCAN+rVV10": 0.0, "r²SCAN": 0.0, "PBEsol": 0.0, "LDA": 0.0, "methods_agree_on_the_sign": "too close to tell"}, "the wurtzite phase's d33 with its plane clamped, in pm/V": {"r²SCAN+rVV10": 0.0, "r²SCAN": 0.0, "PBEsol": 0.0, "LDA": 0.03, "methods_agree_on_the_sign": "too close to tell"}, "the wurtzite phase's thickness coupling kt², in %": {"r²SCAN+rVV10": 0.0, "r²SCAN": 0.0, "PBEsol": 0.0, "LDA": 0.1, "methods_agree_on_the_sign": "too close to tell"}, "the wurtzite phase's C33, in GPa": {"r²SCAN+rVV10": 0, "r²SCAN": 0, "PBEsol": 0, "LDA": 0, "methods_agree_on_the_sign": "too close to tell"}}, "r²SCAN+rVV10_structure_of_the_wurtzite_phase": {"cell_A": [[9.917, 0.0, 0.0], [0.0, 11.451, 0.0], [0.0, 0.0, 10.293]], "fractional_positions": {"Al": "0.9981 0.0125 0.9971; 0.1666 0.2415 0.0025; 0.0013 0.1559 0.2485; 0.9934 0.0090 0.5038; 0.1513 0.2581 0.5033; 0.9952 0.1718 0.7491; 0.1585 0.4136 0.7443; 0.9872 0.6737 0.2646; 0.1591 0.9308 0.2587; 0.9887 0.4979 0.5174; 0.9875 0.6699 0.7425; 0.1573 0.9199 0.7498; 0.3287 0.1654 0.2620; 0.5084 0.4058 0.2608; 0.5115 0.2496 0.4975; 0.3360 0.4961 0.0175; 0.5053 0.7383 0.9977; 0.5141 0.9238 0.2645; 0.5204 0.7522 0.5040; 0.5125 0.9015 0.7442; 0.8342 0.2440 0.9906; 0.6717 0.1567 0.2609; 0.6763 0.9972 0.5041; 0.8338 0.2443 0.5059; 0.6725 0.1645 0.7390; 0.8300 0.4110 0.7454; 0.6574 0.4934 0.9977; 0.8365 0.9243 0.2633; 0.6785 0.4997 0.5082; 0.8283 0.7562 0.5115; 0.6741 0.6639 0.7474; 0.8421 0.9280 0.7450", "Ca": "0.1607 0.4053 0.2387; 0.3443 0.9914 0.9941; 0.3432 0.0029 0.4905; 0.3278 0.1586 0.7304; 0.5068 0.4156 0.7452; 0.3386 0.6845 0.7587; 0.6686 0.0024 0.9904; 0.8155 0.7657 0.9822", "Zr": "0.9931 0.4976 0.9802; 0.1485 0.7588 0.0081; 0.1561 0.7565 0.4973; 0.5021 0.2521 0.0064; 0.3403 0.6738 0.2366; 0.3293 0.4907 0.4933; 0.8328 0.4067 0.2503; 0.6757 0.6670 0.2489", "N": "0.9965 0.9991 0.1903; 0.1638 0.2168 0.1843; 0.9943 0.1690 0.4367; 0.1403 0.4212 0.4563; 0.0046 0.0123 0.6863; 0.1349 0.2633 0.6850; 0.0015 0.1758 0.9386; 0.1768 0.4120 0.9574; 0.9763 0.5237 0.1828; 0.1486 0.7585 0.2173; 0.9800 0.6579 0.4506; 0.1365 0.9219 0.4373; 0.9938 0.5008 0.7093; 0.1333 0.7613 0.6918; 0.0018 0.6639 0.9241; 0.1440 0.9197 0.9371; 0.3388 0.9963 0.2350; 0.5061 0.2429 0.2143; 0.3268 0.2081 0.4429; 0.5248 0.4150 0.4461; 0.3347 0.9559 0.7100; 0.5240 0.2349 0.6723; 0.3299 0.1835 0.9495; 0.4921 0.4248 0.9685; 0.3586 0.4974 0.2106; 0.5134 0.7654 0.1872; 0.3478 0.6762 0.4453; 0.5361 0.9020 0.4411; 0.3066 0.4955 0.6839; 0.5344 0.7480 0.6780; 0.3291 0.6623 0.9997; 0.5143 0.8770 0.9221; 0.6735 0.0005 0.2150; 0.8353 0.2347 0.1828; 0.6760 0.1639 0.4431; 0.8351 0.4117 0.4519; 0.6741 0.9998 0.6911; 0.8347 0.2500 0.6898; 0.6742 0.1883 0.9223; 0.8158 0.4079 0.9398; 0.6609 0.4878 0.1887; 0.8411 0.7636 0.2123; 0.6764 0.6611 0.4470; 0.8395 0.9181 0.4521; 0.6983 0.5113 0.6844; 0.8323 0.7561 0.6987; 0.6429 0.6420 0.9349; 0.8597 0.9412 0.9198"}}, "run_times": ["one phase's search with PET-MAD, and its r²SCAN+rVV10 relaxations in our DFT code, 2 runs (96 atoms): 194 to 240 s each on 8 vCPUs (AMD EPYC).", "one phase's r²SCAN+rVV10 relaxations in our DFT code as a clamped film, with starts and steps from PET-MAD (96 atoms): 273 s on 8 vCPUs (Intel Xeon).", "r²SCAN+rVV10 relaxations and responses to fields and strains, for 1 phase, in our DFT code (96 atoms): 1,695 s on 16 vCPUs (Intel Xeon).", "the phases relaxed again in r²SCAN, in our DFT code, with steps from PET-MAD (96 atoms): 170 s on 8 vCPUs (Intel Xeon).", "r²SCAN relaxations and responses to fields and strains, for 1 phase, in our DFT code (96 atoms): 544 s on 16 vCPUs (AMD EPYC).", "the phases relaxed again in PBEsol, in our DFT code, with steps from PET-MAD (96 atoms): 87 s on 8 vCPUs (Intel Xeon).", "PBEsol relaxations and responses to fields and strains, for 1 phase, in our DFT code (96 atoms): 737 s on 16 vCPUs (AMD EPYC).", "the phases relaxed again in LDA, in our DFT code, with steps from PET-MAD (96 atoms): 56 s on 8 vCPUs (AMD EPYC).", "LDA relaxations and responses to fields and strains, for 1 phase, in our DFT code (96 atoms): 301 s on 16 vCPUs (AMD EPYC).", "HSE06 single points in our DFT code, with a search for lower electronic states (96 atoms): 12 s on one H100."]}